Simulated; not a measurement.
{"step": "MoCp(CO)2(NO)* → MoCp(CO)(NO)* + CO*", "covered_by": "CO*, 11 in the cell, or 6.6 a nm²", "abbreviations": {"Cp": "cyclopentadienyl, C5H5"}, "face": "Mo(321)", "about": "Part of a network of reactions for the thermal atomic layer deposition of Mo on itself. The slab was cut from the crystal at rev-vdW-DF2's lattice (a = 3.149 Å), and is 8.2 Å thick, with its lowest 45% of atoms held. It has narrow (110) terraces, between close-packed steps. In rev-vdW-DF2's tests of this slab with Cl, CO and an adatom, a finer k-mesh than the energies' moved an energy of adsorption by up to 0.02 eV (0.9%), a wider cell (where the site was the same) by 0.010 eV (0.5%), and more held layers by 0.007 eV (0.4%), where the percentages are of those energies' mean size.", "method": "Plane-wave PAW DFT in our DFT code. rev-vdW-DF2 made the structures and vibrations, from starts that learned potentials proposed, and r²SCAN+rVV10, optB88-vdW and RPBE are single points on those structures. optB88-vdW is close kin to rev-vdW-DF2, so their agreement shows little. RPBE has no dispersion, so it binds large fragments too weakly, to the slab and to each other. A star marks what is adsorbed. Energies are electronic, with no zero-point energy unless they say so. PET-MAD ran with D3 dispersion. The slab is Mo99, with its lowest 45 atoms held, in a cell of 1.67 nm² by 25 Å, with a dipole correction. Its k-mesh is 2×2 shifted for structures and 2×2 shifted for energies, which are extrapolated from a Gaussian smearing of 0.2 eV. Each energy had a search for lower electronic states. rev-vdW-DF2's also tested for a magnet, and the other methods have spin only where it found one. In a bond or a structure the slab's atoms are marked (s) and the layer's (l), and z is from the slab's highest atom under the layer alone. Atoms count as bonded within 1.22 times the sum of their covalent radii plus 0.1 Å, and hollows of different stacking aren't told apart. Wavenumbers are with the slab held still, so by the reduced mass the stretch of a bond to one of its atoms is too low, by up to about half where that atom is much the lighter. The layer is held still too, so the stretch of a heavy atom's bond to one of its light atoms can be several times too low. The layer's copies are spectators, and whatever the equation names is added to them. Every structure has that same count, which stay whole on the slab but are arranged anew, and its energy is taken against the layer alone, as its own search arranged it, which needn't be the lowest way. What is added can squeeze the spectators into the rest of a small cell, which can cost more than on a wide face at this coverage. Only a metal atom that is added, bare or in a complex, may bond to spectators, and not if one of its ligands is their like. Any other bond to one counts as another species, and so as another step. Whether such a layer would form, or last at a process's temperature, isn't tested here. Each reactant and product is at its lowest found, in a cell of its own with the whole layer. But MoCp(CO)2(NO)* was sought by landing the free molecule, so a lower form may lie behind a barrier. A path may pass through such a form, and the values still count from the given one.", "the_layer_alone_in_rev-vdW-DF2": {"copies_by_their_bonds": {"C to 4 Mo; O to 1 Mo": 5, "C to 3 Mo; O to 2 Mo": 4, "C to 2 Mo; O to 1 Mo": 1, "C to 3 Mo; O to 1 Mo": 1}}, "search": "The learned potential PET-MAD began 18 scans and 40 guesses with the bonds half made, tried tops in 64 further arrangements of the spectators, and refined the lowest. DFT tried 2 of its lowest paths, and a lower one may exist. Moves between sites, of the spectators too, are taken to be faster than the step.", "known_errors": ["Against 15 barriers of small molecules on Ru, Rh, Ir and NiAl, derived from measurements (three are those of functionals that match molecular beams, one of them RPBE), the mean absolute error was 0.41 eV (46% of the mean size) in rev-vdW-DF2, 0.50 (55%) in r²SCAN+rVV10, 0.35 (39%) in optB88-vdW and 0.16 (18%) in RPBE. On average rev-vdW-DF2 put the 7 from the gas 0.56 eV (77%) too low, the 5 splittings on the surface 0.29 eV (31%) too low and the 3 recombinations 0.28 eV (22%) too high. In rev-vdW-DF2, 29 differences between them of over 0.2 eV (0.87 on average) were 58% off, and 86% had the right sign. So rev-vdW-DF2 missed our pass mark (0.2 eV and 25%, with differences under 50% off and 85% right in sign). RPBE met it. Trends between faces are barely tested. No measured case had a halogen, a precursor or a large ligand, or was on Mo or a silicide.", "In all 26 whole reactions that were checked against tabulated enthalpies (of metal halides, carbonyls and RuO₄), all four methods put the way from the gaseous precursor to the film too far uphill, by a mean 1.6 to 1.9 eV a molecule (47% to 57% of the mean size). Their spread doesn't show this error, and how it's shared among the steps is unknown.", "That check is of clean faces. Among spectators only two values were checked, water's binding among O on Ru and CO's barrier to burning among O on Rh (with 0.44 of a layer, against the measured 0.5), and the mean absolute error was 0.18 eV (20% of the mean size) in rev-vdW-DF2, 0.33 (37%) in r²SCAN+rVV10, 0.18 (21%) in optB88-vdW and 0.27 (30%) in RPBE. These are too few for a pass.", "A lower arrangement may exist. A fragment that is no step's reactant has seldom had such a start.", "Of 161 random states and tops on covered faces, a search twice as long from another seed found one lower by over 0.1 eV for 29 (18%), by 1.12 eV at most, and only a higher one for 25. It found one for 1 of the 2 that had none.", "In 14 random cases with no spin in the narrower cells, VASP's r²SCAN+rVV10 gave the saddles' heights over their two ends within 0.008 eV of this program's on average (1.0% of their mean size), and 0.04 eV at worst."], "outcome": "The top is a saddle that was converged on DFT's forces, with a negative curvature along its mode. DFT relaxations from its two sides gave the structures before and after it. Those could stop at 0.05 eV/Å, so either may be a shelf and no true minimum.", "top_above_the_reactants_eV": {"covered": {"rev-vdW-DF2": 0.42, "r²SCAN+rVV10": 0.47, "optB88-vdW": 0.36, "RPBE": 0.17, "range": "0.30 eV, 85% of their mean size (0.11 eV without RPBE)"}, "clean": {"rev-vdW-DF2": 0.49, "r²SCAN+rVV10": 0.58, "optB88-vdW": 0.49, "RPBE": 0.47}}, "top_above_the_free_molecule_eV": {"covered": {"rev-vdW-DF2": -4.57, "r²SCAN+rVV10": -5.04, "optB88-vdW": -4.38, "RPBE": -1.34, "range": "3.70 eV, 97% of their mean size (0.66 eV without RPBE)", "signs": "agree"}, "clean": {"rev-vdW-DF2": -5.82, "r²SCAN+rVV10": -6.5, "optB88-vdW": -5.58, "RPBE": -2.8}}, "rise_of_the_top_from_the_clean_face_eV": {"rev-vdW-DF2": 1.25, "r²SCAN+rVV10": 1.46, "optB88-vdW": 1.2, "RPBE": 1.47, "range": "0.27 eV, 20% of their mean size (0.26 eV without RPBE)", "signs": "agree"}, "entrance": "PET-MAD pressed the molecule through the layer onto the slab and lifted it off in several ways, and DFT relaxed only the highest point of the lowest one or two, with the height of its centre held and springs that keep its bonds from stretching far, which can raise it. A point whose layer then moved by over 0.8 Å is passed over, so the easiest way in may be lower. It lay 3.9 Å from the slab, and at -0.30 eV against the free molecule in rev-vdW-DF2. So no clear barrier over the gas was seen, but the potential may hide one further in. The layer moved by up to 0.3 Å in that relaxation, so a point further in may lie higher.", "rates": {"about": "By transition-state theory, at kT/h over the highest in free energy of the top and the two sides, with no tunnelling, diffusion or count of equivalent paths. Where two fragments meet, a constant is per site, and is to be multiplied by both coverages. The adsorbate's atoms vibrate harmonically on a rigid slab, with imaginary modes and those under 50 cm⁻¹ raised to that, which understates the entropy of what is loosely bound. They leave out the layer's own vibrations and the entropy of its arrangements. The products apart have no energy here, so no rise to them is counted.", "°C": [200, 300, 400], "forward": {"rev-vdW-DF2_zero_point_change_to_the_top_eV": -0.02, "rev-vdW-DF2_prefactor_over_the_top_at_300_°C_per_s": "1.0e+13", "log10_rate_constant_per_s": {"rev-vdW-DF2": [8.7, 9.5, 10.0], "r²SCAN+rVV10": [8.1, 9.0, 9.6], "optB88-vdW": [9.3, 10.0, 10.5], "RPBE": [11.4, 11.7, 11.9], "range": [3.3, 2.7, 2.3], "range_without_RPBE": [1.2, 1.0, 0.9]}}, "from_the_gas": {"about": "Of an ideal gas that is trapped at every collision, and then either leaves or takes this step, on 15 sites a nm². It assumes a free way to where the path begins, which may be a ready hole in the layer, so the real chance may be orders of magnitude lower.", "collisions_per_site_and_s_at_10_Pa": [5100.0, 4700.0, 4300.0], "log10_chance_per_collision_if_the_way_in_is_free": {"rev-vdW-DF2": [0.0, 0.0, 0.0], "r²SCAN+rVV10": [0.0, 0.0, 0.0], "optB88-vdW": [0.0, 0.0, 0.0], "RPBE": [0.0, 0.0, 0.0], "range": [0.0, 0.0, 0.0], "range_without_RPBE": [0.0, 0.0, 0.0]}}}, "in_rev-vdW-DF2": {"apart": {"MoCp(CO)2(NO)*": "Mo to 5 Mo; C to 3 Mo; O to 2 Mo; C to 4 Mo; O to 3 Mo; N to 3 Mo; O to 1 Mo"}, "along_the_path": {"before": {"eV_against_the_top_on_the_structures_mesh": -0.34, "parting_Mo1–C12_Å": 2.27, "bonded": "Mo to 6 Mo; C to 3 Mo; O to 1 Mo (×2); C to 4 Mo; O to 3 Mo; N to 3 Mo"}, "top": {"eV_against_the_top_on_the_structures_mesh": 0.0, "parting_Mo1–C12_Å": 3.18, "bonded": "Mo to 6 Mo; C to 2 Mo; O to 1 Mo (×2); C to 4 Mo; O to 3 Mo; N to 3 Mo"}, "after": {"eV_against_the_top_on_the_structures_mesh": -0.26, "parting_Mo1–C12_Å": 3.72, "bonded": "Mo to 6 Mo; C to 4 Mo (×2); O to 1 Mo (×2); O to 3 Mo; N to 3 Mo"}}, "at_the_top": {"bonds_to_the_slab_Å": {"Mo1–Mo(s)": [2.85, 2.91, 2.92, 3.03, 3.09, 3.39], "C12–Mo(s)": [1.99, 2.21], "O13–Mo(s)": [2.29], "C14–Mo(s)": [2.2, 2.26, 2.31, 2.36], "O15–Mo(s)": [2.24, 2.25, 2.26], "N16–Mo(s)": [2.04, 2.13, 2.35], "O17–Mo(s)": [2.02]}, "own_bonds_Å": {"Mo1–C2": 2.36, "Mo1–C4": 2.34, "C2–C4": 1.43, "Mo1–C6": 2.33, "C4–C6": 1.42, "Mo1–C8": 2.32, "C6–C8": 1.43, "Mo1–C10": 2.34, "C2–C10": 1.43, "C8–C10": 1.43, "C12–O13": 1.24, "Mo1–C14": 2.04, "C14–O15": 1.39, "Mo1–N16": 2.15, "N16–O17": 1.39}, "bader_charge_e": -2.78, "bader_charges_e": {"Mo1": 1.04, "C2": -0.15, "C4": -0.11, "C6": -0.1, "C8": -0.13, "C10": -0.14, "C12": 0.2, "O13": -1.11, "C14": -0.39, "O15": -1.07, "N16": -0.74, "O17": -0.61}, "work_function_eV": {"the_layer_alone": 5.54, "with_it": 5.2}, "wavenumbers_cm-1": "46 64 102 118 133 162 171 187 204 230 307 317 320 338 341 354 385 407 419 445 469 491 505 555 581 583 809 819 826 850 861 880 916 931 945 992 1001 1043 1057 1109 1241 1340 1357 1405 1414 1494 3140 3141 3152 3155 3164", "to_the_nearest_spectators_Å": ["H3–O(l) 2.21", "H11–O(l) 2.65", "O13–O(l) 2.75"], "structure_Å": "Mo1 0.00 0.00 0.93; C2 0.40 -1.49 2.71; H3 0.54 -2.56 2.66; C4 -0.82 -0.80 2.97; H5 -1.81 -1.26 3.03; C6 -0.53 0.58 3.12; H7 -1.25 1.37 3.30; C8 0.87 0.77 2.94; H9 1.41 1.71 2.98; C10 1.45 -0.52 2.68; H11 2.52 -0.73 2.60; C12 2.91 1.06 0.21; O13 3.52 1.06 1.29; C14 -1.52 -1.07 0.08; O15 -2.16 -2.24 0.48; N16 -0.98 1.89 0.61; O17 -1.48 2.77 1.55; Mo(s) -0.19 -0.67 -1.83; Mo(s) 2.16 0.69 -1.60; Mo(s) -2.17 0.84 -0.82; Mo(s) 0.16 2.40 -1.02; Mo(s) 2.18 -1.57 -0.23; Mo(s) -0.11 -2.80 -0.21; Mo(s) 4.69 -0.18 -0.23; Mo(s) -2.58 -2.03 -1.73; Mo(s) -2.38 -4.37 -0.20; Mo(s) -2.17 3.81 -0.04; O(l) 0.19 -4.65 2.03; O(l) 3.13 -3.25 2.08; O(l) 5.76 2.66 1.11"}}, "doubts": ["Some of these results are doubtful; see the notes after them."], "notes_on_the_results": {"doubts": ["On PET-MAD 11 of 64 starts of MoCp(CO)2(NO)* on the clean face broke up, so it may split as it lands. Its state is only the lowest that stayed whole.", "On a rigid slab the saddle has no imaginary mode, so its lowest one is left out of the rates."]}, "run_times": ["a search for a fragment's layers with the learned potential PET-MAD (161 atoms): 7,889 s on 16 vCPUs (Intel Xeon).", "anneals by molecular dynamics, and relaxations with a learned potential, and not DFT (121 atoms): 131 s on one shared H100.", "relaxations with a learned potential, and not DFT (121 atoms): 2 s on one shared H100.", "rev-vdW-DF2 relaxation of a slab in our DFT code, 4 runs (121 atoms): 196 to 628 s each on 16 vCPUs (AMD EPYC, Intel Xeon).", "rev-vdW-DF2 single point on a slab in our DFT code, with a search for lower electronic states, 3 runs (121 to 138 atoms): 66 to 1,598 s each on 16 vCPUs (AMD EPYC, Intel Xeon).", "a search for a fragment's poses with the learned potential PET-MAD (116 atoms): 891 s on 16 vCPUs (AMD EPYC).", "a search for a step's saddles with the learned potential PET-MAD, 2 runs (116 to 138 atoms): 2,318 to 4,130 s each on 16 vCPUs (AMD EPYC, Intel Xeon).", "a search for a fragment's poses among spectators with the learned potential PET-MAD (138 atoms): 1,408 s on 16 vCPUs (Intel Xeon).", "rev-vdW-DF2 search for a saddle and its ends in our DFT code, with the learned potential PET-MAD choosing the steps (138 atoms): 6,214 s on 16 vCPUs (Intel Xeon).", "r²SCAN+rVV10 single point on a slab in our DFT code, with a search for lower electronic states, 2 runs (121 to 138 atoms): 270 to 288 s each on 16 vCPUs (AMD EPYC).", "optB88-vdW single point on a slab in our DFT code, with a search for lower electronic states, 2 runs (121 to 138 atoms): 76 to 156 s each on 16 vCPUs (AMD EPYC, Intel Xeon).", "RPBE single point on a slab in our DFT code, with a search for lower electronic states, 2 runs (121 to 138 atoms): 57 to 100 s each on 16 vCPUs (AMD EPYC, Intel Xeon).", "rev-vdW-DF2 force constants of an adsorbate by finite differences in our DFT code, 3 runs (138 atoms): 998 to 3,611 s each on 16 vCPUs (AMD EPYC, Intel Xeon)."]}